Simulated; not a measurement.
{"formula": "NaCrP2S7", "space_group": "C2", "property": "refractive index and optical absorption", "method": {"name": "r²SCAN by independent particles, moved to HSE06's gap, without excitons, local fields, phonons or spin–orbit coupling", "program": "dft", "known_error": "We have no test on magnets, and in our tests on 54 other crystals with direct gaps over 1.2 eV, it missed the refractive index measured below the gap by 3% on average."}, "notes": ["In a magnet one shift for all transitions is crude, and those within an ion's own shell, which colour many such crystals, are missing.", "HSE06 can open a false gap in a magnetic chalcogenide, pnictide or intermetallic compound of V, Cr, Fe, Co or Ni that is really a metal, or make a real gap far too wide: in one of our tests three times the measured one.", "The onsets share the error of HSE06's gap. In our tests on 44 magnetic insulators of 3d metals, HSE06 missed the measured gap, mostly an edge of absorption, by 0.7 eV on average, and was usually too wide.", "The remaining notes are on the crystal's structure and ground state.", "r²SCAN can choose the wrong magnetic order, or give one to a crystal that really has none."], "caution": "The crystal's structure or ground state is in some doubt; see the notes after the results.", "values": {"refractive_index_at_long_wavelengths": 2.26, "electronic_permittivity": 5.09, "refractive_index_at_589_nm": 2.38, "refractive_index_at_589_nm_by_polarisation": {"perpendicular to the ab plane": 2.24, "along b": 2.41, "along a": 2.48}, "birefringence_at_long_wavelengths": 0.185, "birefringence_at_589_nm": 0.24, "abbe_number": 12, "onset_of_direct_absorption_at_1_per_μm_eV": 3.09, "onset_above_band_gap_eV": 0.06, "onset_of_direct_absorption_at_10_per_μm_eV": 3.46, "direct_absorption_at_589_nm_per_μm": 0, "efficiency_of_an_ideal_solar_cell_0.5_μm_thick_by_direct_absorption_percent": 3.5}, "structure": {"cell": {"a": 8.596, "b": 9.682, "c": 6.387, "beta": 101.34}, "sites": [["Na", "2a", 0, 0, 0], ["Cr", "2b", 0, 0.3029, 0.5], ["P", "4c", 0.205, 0.6506, 0.5763], ["S", "2b", 0, 0.7786, 0.5], ["S", "4c", 0.1641, 0.4746, 0.7254], ["S", "4c", 0.1483, 0.2754, 0.2194], ["S", "4c", 0.1896, 0.1351, 0.6797]], "relaxed_in": "r²SCAN", "starting_structure": "a calculated one from the Open Quantum Materials Database"}, "ground_state": {"method": "r²SCAN", "program": "dft", "energy_above_hull_meV_per_atom": 22, "magnetic_order": "antiferromagnetic"}, "notes_on_the_results": {"notes": ["Every transition is moved up by 0.87 eV, which makes the least direct gap 3.05 eV, as in HSE06. The band gap in HSE06 is 3.03 eV, and without phonons nothing is absorbed between the two.", "The transition across r²SCAN's least direct gap is forbidden or nearly so: its Kane energy 2|p|²/m is under 0.01 eV. The first transition at that point whose mean Kane energy is 1 eV or more lies 1.28 eV higher.", "Some polarisation reaches 1 per μm at 3.08 eV, and at 3.26 eV all of them do, a spread of 0.18 eV. The first polarisation lies nearly perpendicular to the bc plane and the last at 12° from c, 81° apart.", "Up to 10 eV, the mean ε₂, smoothed by 0.1 eV, has peaks of 5.2 at 4.9 eV and 5.6 at 6.0 eV.", "Sunlight (AM1.5G) offers 1.7 mA/cm² above the band gap of 3.03 eV, of which a film 500 nm thick on a mirror, with no reflection at its front, absorbs 1.4. With only the radiative loss of a perfect absorber with that gap, a film's efficiency would be 3.5%.", "The remaining notes are on the crystal's structure and ground state.", "The crystal's relaxation moved far from the starting structure.", "Without a U, the gap in r²SCAN of a compound with moments on an open d shell can be several times too narrow."]}, "run_times": {"this_property": ["HSE06 single point with band energies (22 atoms, 18 k-points, bands at 7 k-points, spin-polarised): 71 s on 16 vCPUs (AMD EPYC).", "r²SCAN single point with independent-particle optics (22 atoms, 96 k-points, 48-point k-mesh for the optics, 181 bands, k·p interpolation between the k-points, spin-polarised): 1.8 min on 16 vCPUs (Intel Xeon).", "r²SCAN single point with independent-particle optics (22 atoms, 96 k-points, 1 k-point for the optics, 48 empty bands, spin-polarised): 67 s on 16 vCPUs (Intel Xeon).", "Together these used 66 vCPU-minutes."]}}